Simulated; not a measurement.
{"formula": "CdSiAs2", "space_group": "I-42d", "property": "phonon-limited carrier mobility", "of": {"carriers": "electrons"}, "method": {"name": "Iterated Boltzmann equation with all phonons and electron–phonon matrix elements in PBEsol at the structure given, dipoles and quadrupoles included, on bands that our own script fitted to HSE06's, without spin–orbit coupling", "program": "ABINIT 10.8.3, and our DFT code for HSE06's bands", "known_error": "It leaves out defects, dopants and two-phonon scattering, and in our tests on ten mobilities it gave 0.7 to 3.2 times the measured value, and typically 1.7 times."}, "notes": ["The conductivity mass is the harmonic mean over three axes.", "Values without an axis are means over directions.", "The acoustic phonons' share is that of the resistivity's mean over directions, on the coarser mesh of wavevectors."], "caution": "Some of these results are doubtful; see the notes after them.", "structure": {"cell": {"a": 5.918, "c": 10.934}, "sites": [["Cd", "4a", 0, 0, 0], ["Si", "4b", 0, 0, 0.5], ["As", "8d", 0.2905, 0.25, 0.125]], "relaxed_in": "r²SCAN", "starting_structure": "a calculated one from the Materials Project"}, "values": {"drift_mobility_300K_cm2_per_V_s": 4400, "drift_mobility_by_axis_300K_cm2_per_V_s": {"a": 4100, "c": 5000}, "weighted_mobility_300K_cm2_per_V_s": 110, "diffusion_coefficient_300K_cm2_per_s": 110, "momentum_relaxation_time_300K_fs": 230, "acoustic_branches_share_of_resistance_to_nearest_5_percent": 5, "conductivity_mass_300K_in_electron_masses": 0.092, "conductivity_mass_by_axis_300K_in_electron_masses": {"a": 0.098, "c": 0.082}, "density_of_states_mass_of_all_valleys_300K_in_electron_masses": 0.087, "effective_density_of_states_300K_1e19_per_cm3": 0.064, "modelled_seebeck_coefficient_at_1e18_per_cm3_300K_microvolt_per_K": -170, "modelled_highest_power_factor_300K_microwatt_per_cm_K2": 18, "electronic_permittivity": 10.8, "static_permittivity": 13.3, "highest_phonon_energy_meV": 50}, "ground_state": {"method": "r²SCAN", "program": "our DFT code", "energy_above_hull_meV_per_atom": 0, "magnetic_order": "none"}, "notes_on_the_results": {"notes": ["The electrons lie in one valley at Γ. The band's next minimum is 0.47 eV further from the gap, in two valleys at the zone-boundary point k = (0.5, 0.5, 0) in the cell's reciprocal vectors.", "The permittivities are PBEsol's, with its gap widened by 0.89 eV, as much as HSE06 widens it between PBEsol's edges. 1/ε∞ − 1/ε₀, together with the polar phonons' energy, sets how strongly those of long wavelength scatter. At shorter wavelengths the scattering keeps more of PBEsol's own screening.", "The Seebeck coefficient and the power factor are from a model with these carriers alone, in which the conductivity is a power of the energy, fitted to the Boltzmann equation's solution. The power factor is the highest within the doping that the model covers, at about 10¹⁸ per cm³. The model leaves out scattering by dopants, screening by their carriers, and phonon drag. In our tests on 19 samples of seven crystals, within the doping that it covers, it gave 0.3 to 1.4 times the measured Seebeck coefficients, and typically 0.8 times. It gave 1.2 to 6 times four measured power factors.", "With PBEsol's own bands (conductivity mass 0.058 mₑ) and electronic permittivity (13.5), the mobility would be about 2.8 times as high. With a third as many wavevectors for the carriers, the mobility is 10% higher, so a finer mesh would probably lower it further. That is for the mean. The coarser mesh gives 4,500 in the basal plane and 5,600 along c.", "PBEsol's direct gap at the edge is only 0.54 eV, so it mixes the valence and conduction states too much, which tends to make the mobility too high.", "The remaining notes are on the crystal's structure and ground state.", "At its size, the gap in r²SCAN is typically 20 to 40% too narrow, by our tests, and can be under half the real one."]}, "run_times": {"this_property": ["ABINIT, PBEsol search for band valleys with its ground state (8 atoms): 6.4 min on 32 vCPUs (AMD EPYC).", "ABINIT, PBEsol DFPT electron–phonon coupling with its ground state and iterative Boltzmann mobilities (8 atoms, 3×3×3 q-mesh, k-meshes up to 96×96×96 near the band edge): 1.9 h on 60 vCPUs (AMD EPYC)."]}}